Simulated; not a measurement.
{"series": "Core levels after a step on bare Al(111): AlL₃ dissociates at its bond to L", "what_changes": "the ligand L", "about": "These values are gathered from the members' own records, and the series may have further members that aren't given here. A pair of members is compared in the methods that have both. The methods disagree on it if two put it in opposite orders, each by more than any stated margin, and it's otherwise too close to tell if one is within that margin. Signs are counted likewise. A percentage is null where the mean size is within the margin. Agreement between methods doesn't show that they're right.", "quantities": [{"quantity": "Al 2p3/2 binding energy from the Fermi level, in eV", "methods_and_checks": ["Plane-wave PAW DFT in VASP 6.6.1, as the difference of total energies with and without a core hole, corrected on a surface for the hole's periodic images. Each functional takes the same structure, which r²SCAN+rVV10 in our DFT code relaxed, mostly from a learned potential's proposal. Each element's binding energies are tied to one measured line, so the functionals' agreement on their size shows little, and it's their changes between members that test them. The runs have a frozen core, and on our test molecules r²SCAN's 2p shifts of Al, Si, P and S were on average 6 to 7% larger than all-electron PySCF's, by up to 0.6 eV, and some metals' were off by as large a share or more. A small shift whose initial- and final-state parts nearly cancel can be off by a larger one. A member with unlike atoms of an element gives the sort that its note names. Unless the quantity names an element, that atom can be of another element from one member to the next, as the one that binds comes first. Outside metals each face has its own zero, its vacuum level, so a change of binding energy between faces includes that of their potentials, and spectra wouldn't show it as it stands. Members can differ in their site and coverage, and their own records have the known errors."], "members": [{"member": "Cl (monomer)", "note": "2p3/2 of Al in AlCl2, bonded to 2 Cl, and to 2 Al of the surface; its sort is unchecked against measurements", "r²SCAN": 73.42, "RPBE": 73.4, "PBEsol": 73.41}, {"member": "Me (monomer)", "note": "2p3/2 of Al in C2H6Al, bonded to 2 C, and to Al of the surface; its sort is unchecked against measurements", "r²SCAN": 72.51, "RPBE": 72.54, "PBEsol": 72.56}], "agreement": {"margin": 0.1, "all methods": {"on_each_member's_sign": {"agree": 2, "disagree": 0}, "on_each_pair's_order": {"agree": 1, "disagree": 0}}, "RPBE against r²SCAN": {"on_each_member's_sign": {"agree": 2, "disagree": 0}, "on_each_pair's_order": {"agree": 1, "disagree": 0}, "mean_difference": 0.005, "mean_absolute_difference_as_percent_of_the_mean_size": 0.0, "mean_absolute_difference_in_changes_between_members_as_percent_of_their_mean_size": 5.5}, "PBEsol against r²SCAN": {"on_each_member's_sign": {"agree": 2, "disagree": 0}, "on_each_pair's_order": {"agree": 1, "disagree": 0}, "mean_difference": 0.02, "mean_absolute_difference_as_percent_of_the_mean_size": 0.0, "mean_absolute_difference_in_changes_between_members_as_percent_of_their_mean_size": 6.6}}}, {"quantity": "shift from the substrate's own line, of a surface atom that the species has changed, in eV", "methods_and_checks": ["Plane-wave PAW DFT in VASP 6.6.1, as the difference of total energies with and without a core hole, corrected on a surface for the hole's periodic images. Each functional takes the same structure, which r²SCAN+rVV10 in our DFT code relaxed, mostly from a learned potential's proposal. Each element's binding energies are tied to one measured line, so the functionals' agreement on their size shows little, and it's their changes between members that test them. The runs have a frozen core, and on our test molecules r²SCAN's 2p shifts of Al, Si, P and S were on average 6 to 7% larger than all-electron PySCF's, by up to 0.6 eV, and some metals' were off by as large a share or more. A small shift whose initial- and final-state parts nearly cancel can be off by a larger one. A member with unlike atoms of an element gives the sort that its note names. Unless the quantity names an element, that atom can be of another element from one member to the next, as the one that binds comes first. Outside metals each face has its own zero, its vacuum level, so a change of binding energy between faces includes that of their potentials, and spectra wouldn't show it as it stands. Members can differ in their site and coverage, and their own records have the known errors."], "members": [{"member": "Cl (monomer)", "note": "2p3/2 of surface Al bonded to 6 Al, and to Cl of the species; its sort is unchecked against measurements", "r²SCAN": 0.37, "RPBE": 0.39, "PBEsol": 0.38}, {"member": "Me (monomer)", "note": "2p3/2 of surface Al bonded to 6 Al, and to C of the species; its sort is unchecked against measurements", "r²SCAN": -0.08, "RPBE": -0.03, "PBEsol": -0.02}], "agreement": {"margin": 0.1, "all methods": {"on_each_member's_sign": {"agree": 1, "disagree": 0, "too_close_to_tell": 1}, "on_each_pair's_order": {"agree": 1, "disagree": 0}}, "RPBE against r²SCAN": {"on_each_member's_sign": {"agree": 1, "disagree": 0, "too_close_to_tell": 1}, "on_each_pair's_order": {"agree": 1, "disagree": 0}, "mean_difference": 0.035, "mean_absolute_difference_as_percent_of_the_mean_size": 15.6, "mean_absolute_difference_in_changes_between_members_as_percent_of_their_mean_size": 6.7}, "PBEsol against r²SCAN": {"on_each_member's_sign": {"agree": 1, "disagree": 0, "too_close_to_tell": 1}, "on_each_pair's_order": {"agree": 1, "disagree": 0}, "mean_difference": 0.035, "mean_absolute_difference_as_percent_of_the_mean_size": 15.6, "mean_absolute_difference_in_changes_between_members_as_percent_of_their_mean_size": 11.1}}}]}